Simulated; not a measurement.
{"formula": "Rb3Ti3O(PO4)3(P2O7)", "space_group": "Pca2_1", "property": "relaxed structure and ground state", "method": {"name": "optB88-vdW", "program": "VASP 6.6.1", "in_general": "The crystal is relaxed with density functional theory in VASP, a plane-wave PAW code, using optB88-vdW, a nonlocal van der Waals functional, with spin. DFT starts from a learned potential's guess (PET-MAD or PET-OMat) where that lies near the starting structure, and from the starting structure too where the guess goes far. A few collinear magnetic orders are tried wherever a moment survives, and the relaxation keeps the starting symmetry unless such an order lowers it. All this is at 0 K, for perfectly ordered crystals, without zero-point energy, spin–orbit coupling or a Hubbard U. VASP gives the energies, forces and stresses, and our own optimiser moves the atoms and the cell, with the stress corrected for the finite cutoff."}, "values": {"volume_Å3_per_atom": 13.96, "density_g_per_cm3": 3.36, "formation_energy_eV_per_atom": -2.715, "band_gap_eV": 2.66, "least_direct_gap_eV": 2.71, "magnetic_order": "none"}, "structure": {"cell": {"a": 18.357, "b": 6.345, "c": 14.864}, "sites": [["Rb", "4a", 0.148, 0.1351, 0], ["Rb", "4a", 0.1547, 0.1291, 0.5532], ["Rb", "4a", 0.1762, 0.1525, 0.2784], ["Ti", "4a", 0.0439, 0.7435, 0.1507], ["Ti", "4a", 0.0524, 0.7437, 0.3881], ["Ti", "4a", 0.1482, 0.7532, 0.7815], ["P", "4a", 0.0043, 0.246, 0.4182], ["P", "4a", 0.0113, 0.755, 0.6225], ["P", "4a", 0.1032, 0.2557, 0.777], ["P", "4a", 0.2221, 0.6393, 0.1292], ["P", "4a", 0.2276, 0.6425, 0.438], ["O", "4a", 0.0149, 0.7566, 0.0182], ["O", "4a", 0.0294, 0.7571, 0.5218], ["O", "4a", 0.0353, 0.4399, 0.1469], ["O", "4a", 0.0386, 0.0557, 0.1469], ["O", "4a", 0.0514, 0.4401, 0.3944], ["O", "4a", 0.0529, 0.055, 0.3941], ["O", "4a", 0.0536, 0.2543, 0.8609], ["O", "4a", 0.0606, 0.2518, 0.6879], ["O", "4a", 0.0654, 0.7593, 0.8599], ["O", "4a", 0.071, 0.7485, 0.2674], ["O", "4a", 0.084, 0.7632, 0.6762], ["O", "4a", 0.1472, 0.7458, 0.1126], ["O", "4a", 0.1523, 0.4538, 0.7794], ["O", "4a", 0.156, 0.0654, 0.781], ["O", "4a", 0.1571, 0.7566, 0.4097], ["O", "4a", 0.2083, 0.7601, 0.8927], ["O", "4a", 0.2212, 0.4032, 0.1329], ["O", "4a", 0.2285, 0.407, 0.4312], ["O", "4a", 0.2304, 0.72, 0.543], ["O", "4a", 0.2389, 0.7561, 0.7071]], "relaxed_in": "optB88-vdW", "starting_structure": "a measured one from the Crystallography Open Database", "before_relaxation": {"space_group": "Pca2_1", "cell": {"a": 18.281, "b": 6.293, "c": 14.773}, "sites": [["Rb", "4a", 0.1493, 0.1345, 0], ["Rb", "4a", 0.1544, 0.1315, 0.5541], ["Rb", "4a", 0.1751, 0.1556, 0.2783], ["Ti", "4a", 0.0444, 0.7429, 0.1531], ["Ti", "4a", 0.051, 0.7427, 0.3904], ["Ti", "4a", 0.1474, 0.7527, 0.7808], ["P", "4a", 0.0018, 0.246, 0.4208], ["P", "4a", 0.0098, 0.7555, 0.6241], ["P", "4a", 0.1029, 0.2556, 0.7772], ["P", "4a", 0.2228, 0.645, 0.1281], ["P", "4a", 0.2265, 0.6449, 0.4366], ["O", "4a", 0.0163, 0.7577, 0.0199], ["O", "4a", 0.0284, 0.7577, 0.5237], ["O", "4a", 0.0357, 0.4382, 0.1477], ["O", "4a", 0.0393, 0.0532, 0.1478], ["O", "4a", 0.0494, 0.4421, 0.396], ["O", "4a", 0.0506, 0.0568, 0.396], ["O", "4a", 0.054, 0.2557, 0.8624], ["O", "4a", 0.0594, 0.2524, 0.6902], ["O", "4a", 0.0672, 0.7606, 0.862], ["O", "4a", 0.071, 0.748, 0.269], ["O", "4a", 0.0819, 0.7624, 0.6776], ["O", "4a", 0.1481, 0.7482, 0.1167], ["O", "4a", 0.1518, 0.4552, 0.78], ["O", "4a", 0.1548, 0.0643, 0.7798], ["O", "4a", 0.1546, 0.7575, 0.4126], ["O", "4a", 0.2128, 0.7625, 0.887], ["O", "4a", 0.2221, 0.4075, 0.1323], ["O", "4a", 0.2277, 0.4116, 0.4312], ["O", "4a", 0.2347, 0.7253, 0.5399], ["O", "4a", 0.2357, 0.7586, 0.7039]]}}, "measured": ["The calculation began from the structure of COD 2010096 (Duhlev, Acta Crystallographica Section C, 1994, doi:10.1107/S010827019400079X)."], "notes_on_the_results": {"notes": ["Relaxed Rb₃Ti₃O(PO₄)₃(P₂O₇): space group Pca2_1, 124 atoms in the primitive cell, 13.96 Å³ per atom, 3.36 g/cm³", "Neighbours: Rb1 has 12 O at 2.80 to 3.58 Å [1 more O at 3.85 Å]. Rb2 has 10 O at 2.76 to 3.41 Å [2 more O at 3.61 to 3.64 Å]. Rb3 has 9 O at 2.81 to 3.40 Å [3 more O at 3.61 to 3.68 Å]. Ti1, Ti2 and Ti3 have 6 O at 1.81 to 2.04 Å [TiO₆ octahedron, uneven bonds, angles 85 to 94°]. P1, P2, P3, P4 and P5 have 4 O at 1.50 to 1.64 Å. O1, O2, O4 and O15 have 1 P at 1.53 to 1.55 Å, 1 Ti at 1.95 to 2.04 Å (P–O–Ti 144 to 177°) and 2 Rb at 3.01 to 3.44 Å. O3, O9 and O13 have 1 P at 1.55 Å and 1 Ti at 1.90 to 1.93 Å (P–O–Ti 142 to 176°). O5, O11, O16 and O20 have 1 P at 1.55 to 1.56 Å, 1 Ti at 1.93 to 2.00 Å (P–O–Ti 141 to 158°) and 1 Rb at 3.07 to 3.40 Å. O6 has 1 P at 1.55 Å, 1 Ti at 1.98 Å (P–O–Ti 142°) and 2 Rb at 2.91 and 3.05 Å. O7, O8 and O12 have 1 P at 1.54 to 1.55 Å, 1 Ti at 1.98 to 2.00 Å (P–O–Ti 137 to 143°) and 1 Rb at 2.76 to 2.98 Å. O10 has 2 Ti at 1.81 and 1.83 Å (153° apart) and 1 Rb at 3.21 Å. O14 has 1 P at 1.55 Å, 1 Ti at 1.99 Å (P–O–Ti 137°) and 3 Rb (1 at 3.13, 1 at 3.29 and 1 at 3.41 Å). O17 and O18 have 1 P at 1.50 Å and 3 Rb at 2.81 to 3.10 Å. O19 has 2 P at 1.63 and 1.64 Å (132° apart) and 1 Rb at 2.95 Å. The shortest Rb–P distance is 3.49 Å, Ti–Ti 3.53 Å, Rb–Rb 3.71 Å and Rb–Ti 3.81 Å.", "Formation energy: −2.715 eV per atom, from bcc Rb (space group Im-3m), hcp Ti (space group P6_3/mmc), black P (space group Cmce; measured enthalpies usually start from red P or else from white P, which lies higher) and O₂ molecules.", "Magnetism: no moments survive from a start with parallel spins.", "Band gap (optB88-vdW): 2.66 eV, indirect, from Γ to a point near k = (0, 0.33, 0). The least direct gap is 2.71 eV, at Γ. Here k is in the reciprocal axes of the conventional cell."]}, "run_times": {"this_calculation": ["The learned potential PET-MAD, first guess at the structure, which DFT may not use (124 atoms): 45 s on 4 vCPUs (AMD EPYC).", "VASP, optB88-vdW single point, 2 runs (124 atoms): 67 min (4 k-points, spin-polarised, light settings) and 1.7 h (12 k-points) on 32 vCPUs.", "The learned potential PET-OMat, finite-difference Hessian to precondition DFT's relaxation (124 atoms): 53 s on 4 vCPUs (AMD EPYC).", "VASP, optB88-vdW relaxation (124 atoms, 4 k-points, 5 steps): 2.9 h on 32 vCPUs (AMD EPYC).", "VASP, optB88-vdW single point with band energies (124 atoms, 6 k-points, bands at 43 k-points): 8.1 h on 32 vCPUs (AMD EPYC).", "Together these used 443 vCPU-hours."]}}